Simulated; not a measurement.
{"formula": "TiSn4O10", "space_group": "P-1", "property": "pair of antisites", "of": {"defect": "Sn and Ti on each other's sites", "charge": 0}, "method": {"name": "r²SCAN supercell, relaxed in a fixed cell", "program": "dft", "known_error": "It wasn't checked against measurement; in our tests larger cells changed it by up to 0.52 eV, and may change it by more where the two atoms aren't neighbours or leave their sites."}, "notes": ["Two nearby atoms of unlike elements, from among Sn and Ti, were exchanged in a supercell of 120 atoms that repeats every 11.0 Å, and all atoms were relaxed in the fixed cell.", "Only the neutral defect was calculated, though in a crystal with a gap a charged one may cost less.", "An element's sites are numbered in the order in which the structure lists them.", "The values leave out spin–orbit coupling.", "The remaining notes are on the crystal's structure and ground state.", "The gap in r²SCAN is typically 20 to 30% too narrow, by our tests."], "values": {"energy_to_exchange_two_nearby_atoms_eV": -0.14}, "structure": {"cell": {"a": 4.732, "b": 5.679, "c": 13.373, "alpha": 78.88, "beta": 89.95, "gamma": 89.94}, "sites": [["Ti", "2i", 0, 0.3982, 0.8014], ["Sn", "1a", 0, 0, 0], ["Sn", "1e", 0.5, 0.5, 0], ["Sn", "2i", 0, 0.7963, 0.6016], ["Sn", "2i", 0.4977, 0.3003, 0.6025], ["Sn", "2i", 0.4998, 0.1015, 0.1995], ["O", "2i", 0.1895, 0.3236, 0.9343], ["O", "2i", 0.1914, 0.5253, 0.3325], ["O", "2i", 0.1911, 0.7026, 0.7435], ["O", "2i", 0.1907, 0.9063, 0.142], ["O", "2i", 0.1909, 0.1184, 0.5399], ["O", "2i", 0.2937, 0.2161, 0.7413], ["O", "2i", 0.2939, 0.4177, 0.1385], ["O", "2i", 0.3067, 0.6175, 0.5387], ["O", "2i", 0.3121, 0.0229, 0.3395], ["O", "2i", 0.3115, 0.8219, 0.9409]], "relaxed_in": "r²SCAN", "starting_structure": "a calculated one from the Materials Project"}, "ground_state": {"method": "r²SCAN", "program": "dft", "energy_above_hull_meV_per_atom": 21, "magnetic_order": "none"}, "notes_on_the_results": {"notes": ["The cheapest pair is Sn1–Ti (3.14 Å), whose exchange takes −0.14 eV. Since that is below zero, the crystal is lower with some atoms exchanged than in this order.", "The mean distance to the atoms that were nearest to each site goes from 2.06 to 1.98 Å with Ti on Sn1's site (6 O) and from 1.98 to 2.06 Å with Sn on Ti's site (6 O).", "The crystal's gap in r²SCAN is 2.61 eV, and the swap leaves no level deep in it, and no free electrons or holes.", "A learned potential (PET-OMat) gave DFT its first guesses, and found no other low minimum by pushing the atoms around this pair, leaving aside any in which it goes back. Also relaxed: Sn4–Ti (3.69 Å), 0.15 eV higher; Sn2–Ti (3.68 Å), 0.15 eV higher; Sn5–Ti (3.69 Å), 0.15 eV higher; Sn3–Ti (3.15 Å), 0.16 eV higher; Sn4–Ti (3.67 Å), 0.16 eV higher."]}, "run_times": {"this_property": ["The learned potential PET-OMat, relaxations of a supercell with an antisite pair (120 atoms, 6 defect positions): 77 s on 16 vCPUs (AMD EPYC).", "r²SCAN relaxation in a fixed cell, 7 runs (120 atoms, 8 k-points): from 55 s to 83 s (both of those: 4 steps) on 16 vCPUs (AMD EPYC), summing to 7.4 min.", "r²SCAN single point, 15 runs: from 9 s (30 atoms, 32 k-points) to 97 s (120 atoms, 8 k-points, spin-polarised) on 16 vCPUs (AMD EPYC), summing to 19 min.", "Together these used 7.5 vCPU-hours.", "Its runs, timed or not, include those on the perfect crystal."]}}